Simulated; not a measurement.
{"formula": "UIBrF", "space_group": "R3m", "property": "orbital make-up of the electronic states", "method": {"name": "r²SCAN+rVV10, with Löwdin's projections of the states", "program": "our DFT code", "known_error": "In our tests on 61 crystals, our DFT code and VASP agreed within 0.05 eV on a centre and 1 point on a share nine times in ten, but another choice of orbitals often changes a share by 10 to 60% of itself, and typically moves a centre by 0.1 eV, or by 0.3 for an early metal's d and 0.7 for a metal's p."}, "notes": ["Our DFT code projects the states on free atoms' orbitals, made orthogonal by Löwdin's method, and our own script averages over energy, so counts and shares are approximate.", "A shell's centre is the mean energy of the middle 80% of its filled states, over all its element's atoms, and its marks are the means around their 10% and 90% points. Its count includes its share of the bonds, so a formally empty shell has one too.", "What a shell has below the lowest energy that is counted, as in the 2s bands of N, O and F, is left out, so its count can be short.", "Energies are from the valence-band top, and states are counted down to −12 eV. A shell may have gaps between its marks, so its centre is a mean and needn't be a level. Weight in a distant band can pull a mark far out, and the centre too.", "In reality the 5f states of U are much changed by spin–orbit coupling and by correlation, which are left out, so their figures are only a rough guide.", "The shares of the highest filled and the lowest empty state are means over any states that are degenerate with them. Those within 0.3 eV can differ, since a flatter band nearby can outweigh that state.", "The rest of the states lies in shells that aren't named, such as most elements' outer s, or in no orbital, as between the atoms. Most metals' empty p shells aren't projected on, so their neighbours' counts and shares take in part of that weight.", "The d shell of U is wide enough to take in part of the neighbours' states, so its weight in the filled states can be too high.", "These states are calculated without spin–orbit coupling, which would split Br 4p and I 5p.", "The remaining notes are on the crystal's structure and ground state.", "A partly filled 5f shell has several states in r²SCAN, and a calculation can end in one that is up to 0.1 eV per atom above the lowest, with another gap and another ranking of the magnetic orders.", "The ground state's moments on uranium are the spins alone, without the orbital moments that spin–orbit coupling brings. The real moments on uranium, and their order, may be quite different, or they may vanish.", "r²SCAN puts the filled 5f levels of uranium too high and the empty ones too low, so the real gap may be much wider than r²SCAN's, as it was by 1.5 to 2 eV in our tests of three dioxides.", "With spin–orbit coupling a gap in r²SCAN+rVV10 is usually too narrow, so it needn't be nearer the real one than the gap without.", "r²SCAN+rVV10 can choose the wrong magnetic order, or give one to a crystal that really has none."], "caution": "The crystal's structure or ground state is in some doubt; see the notes after the results.", "values": {"filled_shells": {"U 6d": {"electrons_per_atom": 1.3, "centre_eV": -5.06, "lower_mark_eV": -7.9, "upper_mark_eV": -2.8}, "U 5f": {"electrons_per_atom": 3.2, "centre_eV": -0.19, "lower_mark_eV": -2.3, "upper_mark_eV": 0.0}, "I 5p": {"electrons_per_atom": 5.2, "centre_eV": -3.34, "lower_mark_eV": -4.5, "upper_mark_eV": -2.6}, "Br 4p": {"electrons_per_atom": 5.3, "centre_eV": -4.25, "lower_mark_eV": -4.9, "upper_mark_eV": -3.4}, "F 2p": {"electrons_per_atom": 5.4, "centre_eV": -7.45, "lower_mark_eV": -8.0, "upper_mark_eV": -6.1}}, "shares_within_0.3_eV_of_the_valence_band_top_percent": {"U 5f": 95, "U 6d": 1, "I 5p": 1, "Br 4p": 1, "F 2p": 1}, "shares_within_0.3_eV_of_the_conduction_band_bottom_percent": {"U 5f": 59, "U 6d": 29, "Br 4p": 4, "I 5p": 3, "the rest": 5}, "shares_of_the_highest_filled_state_percent": {"U 5f": 94, "Br 4p": 3, "I 5p": 3}, "shares_of_the_lowest_empty_state_percent": {"U 6d": 51, "U 5f": 29, "Br 4p": 4, "I 5p": 2, "the rest": 14}, "other_spins_edge_below_the_valence_band_top_eV": 2.2, "other_spins_edge_above_the_conduction_band_bottom_eV": 0.65, "top_and_bottom_have_opposite_spins": false}, "structure": {"cell": {"a": 4.215, "c": 22.156}, "sites": [["U", "3a", 0, 0, 0], ["I", "3a", 0, 0, 0.4334], ["Br", "3a", 0, 0, 0.2466], ["F", "3a", 0, 0, 0.6656]], "relaxed_in": "r²SCAN+rVV10", "starting_structure": "a calculated one from the Alexandria database"}, "ground_state": {"method": "r²SCAN+rVV10", "program": "our DFT code", "energy_above_hull_meV_per_atom": 0, "magnetic_order": "ferromagnetic", "kind_of_order_is_decided_in_this_method": false}, "notes_on_the_results": {"notes": ["The remaining notes are on the crystal's structure and ground state.", "The magnetic order is undecided, since the lowest states are too close to rank with confidence.", "A distortion to a lower symmetry strains the crystal by up to 0.2% and shifts atoms by up to 0.02 Å, which is averaged out in the structure that is given."]}, "run_times": {"this_property": ["Our DFT code, r²SCAN+rVV10 single point with density of states (4 atoms, 256 k-points, 1,800-point k-mesh for the density of states, spin-polarised): 82 s on 16 vCPUs (AMD EPYC)."]}}